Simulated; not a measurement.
{"formula": "LiMoCl6", "space_group": "P1", "property": "orbital make-up of the electronic states", "method": {"name": "r²SCAN+U+rVV10 (U = 2.7 eV on Mo), with Löwdin's projections of the states", "program": "our DFT code", "known_error": "In our tests on eleven compounds of Cr to Ni, VASP's U, which acts on other orbitals than our DFT code's, gave the d states 1 to 9 points more of the valence edge, in one made the lowest empty state another band's, and moved the d states' centre up by up to 0.4 eV and the anion's p down by up to 0.6 in the five where those were compared, while another choice of orbitals often changes a share by 10 to 60% of itself."}, "notes": ["Our DFT code projects the states on free atoms' orbitals, made orthogonal by Löwdin's method, and our own script averages over energy, so counts and shares are approximate.", "A shell's centre is the mean energy of the middle 80% of its filled states, over all its element's atoms, and its marks are the means around their 10% and 90% points. Its count includes its share of the bonds, so a formally empty shell has one too.", "Energies are from the valence-band top, and states are counted down to −17 eV. A shell may have gaps between its marks, so its centre is a mean and needn't be a level. Weight in a distant band can pull a mark far out, and the centre too.", "The U lowers the filled states of the shell that it acts on and raises the empty ones, so these figures depend on its size.", "The shares of the highest filled and the lowest empty state are means over any states that are degenerate with them. Those within 0.3 eV can differ, since a flatter band nearby can outweigh that state.", "The rest of the states lies in shells that aren't named, such as most elements' outer s, or in no orbital, as between the atoms. Most metals' empty p shells aren't projected on, so their neighbours' counts and shares take in part of that weight.", "The remaining notes are on the crystal's structure and ground state.", "r²SCAN+U+rVV10 can choose the wrong magnetic order, or give one to a crystal that really has none.", "With a U, an order of the d orbitals can distort a crystal far more than it really does."], "caution": "The crystal's structure or ground state is in some doubt; see the notes after the results.", "values": {"filled_shells": {"Mo 4d": {"electrons_per_atom": 4.4, "centre_eV": null, "lower_mark_eV": null, "upper_mark_eV": -1.3}, "Cl 3p": {"electrons_per_atom": 5.3, "centre_eV": -2.25, "lower_mark_eV": -4.2, "upper_mark_eV": -0.9}}, "shares_within_0.3_eV_of_the_valence_band_top_percent": {"Cl 3p": 65, "Mo 4d": 33, "the rest": 2}, "shares_within_0.3_eV_of_the_conduction_band_bottom_percent": {"Mo 4d": 60, "Cl 3p": 37, "the rest": 3}, "shares_of_the_highest_filled_state_percent": {"Cl 3p": 67, "Mo 4d": 31, "the rest": 2}, "shares_of_the_lowest_empty_state_percent": {"Mo 4d": 63, "Cl 3p": 34, "the rest": 3}, "other_spins_edge_below_the_valence_band_top_eV": 0.08, "other_spins_edge_above_the_conduction_band_bottom_eV": 0.16, "top_and_bottom_have_opposite_spins": false}, "structure": {"cell": {"a": 9.068, "b": 9.072, "c": 9.107, "alpha": 85.11, "beta": 85.07, "gamma": 85.19}, "sites": [["Li", "1a", 0, 0, 0], ["Li", "1a", 0.005, 0.5071, 0.5025], ["Li", "1a", 0.1688, 0.1664, 0.6654], ["Li", "1a", 0.5055, 0.0017, 0.5014], ["Mo", "1a", 0.3433, 0.8187, 0.8407], ["Mo", "1a", 0.3458, 0.3418, 0.3181], ["Mo", "1a", 0.8204, 0.3433, 0.8404], ["Mo", "1a", 0.8365, 0.8358, 0.3328], ["Cl", "1a", 0.0703, 0.4127, 0.755], ["Cl", "1a", 0.0697, 0.9182, 0.2589], ["Cl", "1a", 0.0981, 0.7582, 0.9026], ["Cl", "1a", 0.1014, 0.2621, 0.4099], ["Cl", "1a", 0.2555, 0.0673, 0.9115], ["Cl", "1a", 0.2624, 0.4061, 0.0926], ["Cl", "1a", 0.2624, 0.5697, 0.414], ["Cl", "1a", 0.2622, 0.9108, 0.5977], ["Cl", "1a", 0.4052, 0.097, 0.2584], ["Cl", "1a", 0.4066, 0.5929, 0.7584], ["Cl", "1a", 0.4153, 0.2557, 0.5668], ["Cl", "1a", 0.4208, 0.7585, 0.0688], ["Cl", "1a", 0.5689, 0.9191, 0.7598], ["Cl", "1a", 0.5742, 0.4193, 0.259], ["Cl", "1a", 0.595, 0.2602, 0.9056], ["Cl", "1a", 0.5983, 0.759, 0.4043], ["Cl", "1a", 0.7583, 0.9112, 0.0955], ["Cl", "1a", 0.7608, 0.0713, 0.4117], ["Cl", "1a", 0.7611, 0.4067, 0.5957], ["Cl", "1a", 0.761, 0.5727, 0.9154], ["Cl", "1a", 0.9081, 0.5987, 0.2579], ["Cl", "1a", 0.9114, 0.1004, 0.7578], ["Cl", "1a", 0.9144, 0.7586, 0.5688], ["Cl", "1a", 0.9192, 0.26, 0.066]], "relaxed_in": "r²SCAN+U+rVV10 (U = 2.7 eV on Mo)", "starting_structure": "a guess, made by putting other elements into another crystal's structure, and relaxing or resizing it with learned potentials"}, "ground_state": {"method": "r²SCAN+U+rVV10", "program": "our DFT code", "energy_above_hull_meV_per_atom": 8, "magnetic_order": "ferrimagnetic", "kind_of_order_is_decided_in_this_method": false}, "notes_on_the_results": {"notes": ["Part of Mo 4d lies far down, among the s bands, which pull its lower mark down to −9.2 eV, and can pull its centre too, which comes out at −3.90 eV, so neither is given as a value.", "The remaining notes are on the crystal's structure and ground state.", "The crystal's structure is within 0.1 Å of space group R3.", "The crystal's relaxation began in space group R3 with 32 atoms in the primitive cell, and didn't keep that symmetry.", "The magnetic order is undecided, since the lowest states are too close to rank with confidence.", "The gap depends on the order: in r²SCAN+U+rVV10 and on the same k-points, another state, with opposed spins and no net moment, has a gap that is 0.07 eV wider.", "The electrons with a U may settle in several states, and this is the lowest that a search found in this cell.", "The gap in r²SCAN+U+rVV10 may be too narrow, but a U on Mo or W can also open a gap in a crystal that is really a metal."]}, "run_times": {"this_property": ["Our DFT code, r²SCAN+U+rVV10 single point with density of states (32 atoms, 4×4×4 k-mesh, 6×6×6 k-mesh for the density of states, spin-polarised): 9.9 min on 16 vCPUs (Intel Xeon)."]}}